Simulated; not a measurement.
{"formula": "SrCa19", "space_group": "P4/mmm", "property": "surface energy and work function", "of": {"face": "(1 1 5)", "termination": "SrCa19, with SrCa19 at 3.23 Å beneath it as cut"}, "method": {"name": "r²SCAN on a slab", "program": "dft", "known_error": "In our r²SCAN tests, work functions were 0.2 eV too low on average and up to 0.7 (37 faces of 16 crystals), and five elements' mean surface energies within 21% of measurement; compounds' are untested."}, "notes": ["The surface stress is rough: in our test on one face of a metal, it went from 0.8 to 1.9 N/m with the mesh and the thickness.", "The cut breaks 19.9 Ca–Ca (3.93 to 4.04 Å) and 2.2 Sr–Ca (3.95 to 4.04 Å) bonds per nm², for the two new faces together.", "The slab is bare and stoichiometric. A learned potential (PET-OMat) chose its cut and starting positions, from which r²SCAN relaxed it. A reconstruction may have been missed, and no other thickness was tried."], "values": {"surface_energy_J_per_m2": 0.5, "work_function_eV": 3.04, "tensile_surface_stress_averaged_over_directions_N_per_m": -0.1, "outer_atoms_move_out_from_slab_middle_A": {"Ca": -0.08, "Sr": 0.15}}, "structure": {"cell": {"a": 5.591, "c": 28.009}, "sites": [["Sr", "1a", 0, 0, 0], ["Ca", "1c", 0.5, 0.5, 0], ["Ca", "2e", 0, 0.5, 0.5], ["Ca", "2g", 0, 0, 0.2031], ["Ca", "2g", 0, 0, 0.4011], ["Ca", "2h", 0.5, 0.5, 0.2035], ["Ca", "2h", 0.5, 0.5, 0.401], ["Ca", "4i", 0, 0.5, 0.1043], ["Ca", "4i", 0, 0.5, 0.3022]], "relaxed_in": "r²SCAN", "starting_structure": "a guess, made by putting other elements into another crystal's structure, and relaxing or resizing it with learned potentials", "slab": {"atoms": 80, "thickness_A": 12.9, "surface_cell": {"a": 7.91, "b": 34.51, "gamma": 83.4}}}, "ground_state": {"method": "r²SCAN", "program": "dft", "energy_above_hull_meV_per_atom": 3, "magnetic_order": "none"}, "run_times": {"this_property": ["The learned potential PET-OMat, first guess at the structure, which DFT may not use (20 atoms): 9 s on 4 vCPUs (AMD EPYC).", "The learned potential PET-OMat, screening and relaxations of candidate slabs, 4 runs: from 26 s (at most 112 atoms, 1 face) to 95 s (at most 112 atoms, 14 faces) on 16 vCPUs (Intel Xeon), summing to 3.5 min.", "r²SCAN relaxation in a fixed cell, 4 runs (cell with vacuum, 4 steps): from 19 s (20 atoms, 49 k-points) to 3.0 min (80 atoms, 10 k-points) on 16 vCPUs, summing to 6.6 min.", "r²SCAN single point, 7 runs: from 30 s (20 atoms, 300 k-points) to 6.2 min (80 atoms, 14 k-points, cell with vacuum) on 16 vCPUs (Intel Xeon), summing to 13 min.", "Together these used 6.2 vCPU-hours.", "These runs were for 4 cuts of its faces together."]}}